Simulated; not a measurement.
{"defect": "a vacancy of O", "passivant": "F", "place": "0.8 Å into the amorphous Al₂O₃ from interface 1, the Ga face, (0001), of GaN under Al₂O₃", "stack": "Al₂O₃ on GaN(0001)", "series": ["the passivants of one O vacancy (at O157, a vacancy of O) in a stack of Al₂O₃ on GaN(0001), by the passivant", "F at the O vacancy of amorphous Al₂O₃ in a stack of Al₂O₃ on GaN(0001), by its depth at interface 1, the Ga face, (0001), of GaN under Al₂O₃"], "model": "The clean cell has 285 atoms and is 11.5 × 11.5 Å in the plane. It repeats 13 Å of GaN and 11 Å of amorphous Al₂O₃, with no vacuum. The cell is a periodic stack of 13 Å of GaN(0001), at its own r²SCAN lattice in the plane, and 11 Å of amorphous Al₂O₃, of about 3.2 g/cm³. The channel's two faces have 14 Ga–O, 12 N–Al, 3 N–H and 1 Ga–H bonds. The film has just enough oxygen to close every shell. The learned potentials NEP89 and PET-MAD melted the film and cooled it over about 110 ps, with restraints that kept the faces' chosen bonds, the layers and a small dipole, and hindered its crystallising. It was chosen from several such quenches for a clean gap and a weak field in the channel, in r²SCAN. r²SCAN made and undid 24 defects in it, to let it settle, and relaxed its atoms and its period. A real interface has many local structures, and this is only one model. The disorder of so small a cell leaves a built-in field of about 0.9 V/nm in the film, in HSE06, which shifts its levels with depth. The Al₂O₃ has partly ordered, following the crystal, with its O in five planes, so it is no true glass, though its band edges are taken as the glass's.", "method": "Plane-wave PAW DFT in our DFT code, with waves that fade out about a cutoff of 510 eV and end at 561, the one k-point (¼, ¼, ¼) and 0.01 eV of Gaussian smearing. The meta-GGA r²SCAN and the screened hybrid HSE06 each relaxed all the atoms, at a fixed lattice. The learned potential PET-MAD, which knows no charge, relaxed 50 starts of the bare defect and 48 with the passivant, and proposed their forms. Rough neutral single points, and then the relaxed states' orbitals, suggested which charges could be stable with the Fermi level between about -0.5 and 4.8 eV on HSE06's scale below. No charge past ±4 was tried, nor past ±2 in a cell that differs from the clean one only by an O atom or an added H. r²SCAN relaxed the likeliest forms, and any that were built by rule, with the charge +2, +1 or 0 when bare and +1 or 0 with the passivant. In each charge that the bare defect or the passivated one held, it also relaxed any new form among the lowest two that another learned potential found from those forms and 32 or more distortions. For the bare and the passivated defect that search had two rounds, whose starts and forms are counted together, repeats included. The second had more and other distortions, and handed up to twice as many forms to r²SCAN. HSE06 relaxed the lowest of them, and further starts. Each charge's lowest state was then solved again with a free spin and a search for lower electronic states. A charge counts only if it stays at the defect, and its periodic images are removed by this study's own solution of Komsa and Pasquarello's model for layered dielectrics. The single points are only of the charges that HSE06 holds. So small a cell can't show a shallow level. A layer's band edges are calculated apart, in the same functional on a k-mesh, and lined up by the potential at its inner atoms. They are the bulk material's, and lack a thin layer's confinement, though a monolayer's are those of the lone sheet. A crystal's have r²SCAN's shift from spin–orbit coupling, which nothing else has, and a glass's lie in the tails of its bands. No energy has vibrations or temperature.", "known_errors": "Against 10 measured activation energies of H₂'s reaction with dangling bonds and of the H's loss, with zero-point terms, HSE06 was 0.35 eV off on average (16% of their size). That missed our marks, but beat predicting no change between like cases. The others' mean misses were: HISS 0.36 eV (17%), r²SCAN 0.39 eV (18%). At the Si and Ge of a channel, its barriers counted from H₂ in the gas were on average 0.33 eV too low (21%), and its energies to free an H atom 0.48 eV too high (18%). Some of the measured barriers count from H₂ dissolved in the oxide, which could move that first error by 0.1 eV (6%) either way. Those are all in Si, SiGe, SiC or SiO₂, and no other material's, passivant's or step's energy was checked. r²SCAN's anharmonic X–H stretches were on average 2.6% from 12 measured ones, some of them on free surfaces. That failed our check, as it did no better between like cases than predicting no change. Against 10 measured levels of dangling bonds at Si and SiC under SiO₂, HSE06 was 0.58 eV off on average (28% of the gap). That failed our check, as it did no better between like cases than predicting no change. On Si its +1/0 levels were on average 0.31 eV too low (28%), and its 0/−1 levels 0.13 eV too high (12%). On SiC those of a C adatom over a second-layer C, which may not be the measured centre, were 2.01 eV too high (62%). On the hollow site, which was tried afterwards, its +1/0 level was 0.43 eV too low (13%), and its 0/−1 level 0.92 eV too high (28%). Against 46 measured levels of main-group defects in bulk crystals, placed in the middle of such stacks' channels, HSE06 gave a value for 43, and was 0.13 eV off on average (7% of the gap). That missed our marks, but beat predicting no change between like cases. Against 24 measured levels of transition metals placed likewise, HSE06 was 0.18 eV off on average (13% of the gap). That passed our check. Against 9 measured levels in insulators, which are less surely assigned, HSE06 gave a value for 7, and was 0.54 eV off on average (8% of the insulator's calculated gap), mostly too low. That missed our marks, but beat predicting no change between like cases. Against 36 measured valence offsets at insulators, HSE06 was 0.73 eV off on average (36% of their size), mostly too low. That missed our marks, but beat predicting no change between like cases. HSE06's isotropic hyperfine couplings were a median of 22% from 9 measured ones. That missed our marks, but beat predicting no change between like cases. This stack's HSE06 barrier for holes from GaN into amorphous Al₂O₃, at its (0001) face, is 0.65 eV (60%) under the median of 5 laboratories' measurements, which span 1.4 eV. This stack's HSE06 barrier for holes from GaN into amorphous Al₂O₃, at its (000-1) face, is 0.56 eV (28%) under one laboratory's measurement. This stack's HSE06 barrier for electrons from GaN into amorphous Al₂O₃, at its (0001) face, is 0.40 eV (18%) under one laboratory's measurement. A 4×4 k-mesh moved r²SCAN's formation energies of seven defects by up to 0.03 eV (about 1%) in a stack on Si that is 12 Å wide, and a Si vacancy's by 0.18 eV (about 5%) in one of 11 Å. The search for forms had one round unless the method says two, and it can miss a lower one, above all in a glass. After one round, a harder search put some charge over 0.1 eV lower in r²SCAN in 18 of 70 random defects, by 0.55 eV on average (19% of those formation energies) and up to 1.3. After two, a third round did so in 8 of 50 others, by 0.47 eV on average (23% of those formation energies) and up to 1.0. A state with fewer than two unpaired electrons had our DFT code's light search for lower electronic states, and its standard one lowered none of 180 such states. In 139 defects, VASP's r²SCAN levels on the same structures differed by 0.02 eV on average (0.8% of the first layer's HSE06 gap). In 73 cases drawn at random, a wider search from another seed found a passivated form over 0.1 eV lower in r²SCAN for 21, by up to 3.44 eV (74% of its binding energy). In 69 cases, VASP's r²SCAN binding energy on the same structures differed by 0.03 eV on average (0.5%).", "notes": ["The lone interstitial: In HSE06's charge −1 it brings the new bonds Al173–O243, Al192–O263, Al248–F286 and Al252–F286.", "Bare: No vacancy was annealed. An ionic glass can close up around an ionised one, so charge +2 may reach lower forms, which would raise its levels. In two bulk cells of amorphous IGZO, anneals gained 0.5 to 0.9 eV, though much of that may have been the glass's own ageing.", "Bare: The defect may have further levels in its own layer's wider gap, since a charge whose orbital lies in the bands of GaN can't be kept on it here.", "With the passivant: Other charges were tried only in r²SCAN, which gave none that HSE06 took up. This cell can't show a shallow level.", "With the passivant: The defect may have further levels in its own layer's wider gap, since a charge whose orbital lies in the bands of GaN can't be kept on it here."], "conventions": "Edges, levels and orbitals count from each functional's own valence edge of GaN, where that layer comes nearest to the bare defect, though a lone interstitial inside that layer counts from the edge at its own place. A built-in field makes that edge vary with depth, which moves any energy that changes the charge. A binding energy is what it takes to remove the passivant, and a reaction energy is negative where passivation gives energy off. An energy at an edge or at mid-gap has the Fermi level there in GaN, and each defect in its lowest held charge. Atoms keep their numbers in the clean stack, added ones follow those, and z runs across the layers. Each near atom is at its periodic image nearest the defect, so a bond may cross the cell's edge. An IAO charge is an atom's charge in our DFT code's intrinsic atomic orbitals.", "band_edges_eV": {"HSE06": {"GaN": {"valence": 0.0, "conduction": 3.21}, "amorphous Al₂O₃": {"valence": -0.51, "conduction": 4.93}}, "HISS": {"GaN": {"valence": 0.0, "conduction": 4.06}, "amorphous Al₂O₃": {"valence": -0.75, "conduction": 5.76}}, "TASK": {"GaN": {"valence": 0.0, "conduction": 3.11}, "amorphous Al₂O₃": {"valence": -0.36, "conduction": 5.76}}, "r²SCAN": {"GaN": {"valence": 0.0, "conduction": 2.36}, "amorphous Al₂O₃": {"valence": -0.24, "conduction": 4.14}}, "G₀W₀ from HSE06, in the bulk crystal, on HSE06's scale, with no like correction to the defect's levels": {"known_error": "G₀W₀'s edges aren't shown to be better than the hybrids'. It has no vertex terms or vibrations, its gap of Si is 1.41 eV, or 26% over the 1.12 measured at room temperature, and a start from r²SCAN made seven crystals' gaps 6 to 15% narrower.", "GaN": {"valence": -0.8, "conduction": 3.11}}}, "binding_energy_eV": {"against a free F atom": {"with both in charge +1": {"HSE06": 6.51, "HISS": 6.74, "r²SCAN": 6.76}, "at the valence edge": {"HSE06": 4.24, "HISS": 4.08, "r²SCAN": 5.13}, "at mid-gap": {"HSE06": 5.84, "HISS": 6.11, "r²SCAN": 6.32}, "at the conduction edge": {"HSE06": 5.12, "HISS": 4.97, "r²SCAN": 5.69}}, "against interstitial F, as found at one place 5.2 Å into the amorphous Al₂O₃": {"at the valence edge, where HSE06 gives that the charge −1": {"HSE06": 2.13, "r²SCAN": 2.18}, "at mid-gap, where HSE06 gives that the charge −1": {"HSE06": 2.13, "r²SCAN": 2.18}, "at the conduction edge, where HSE06 gives that the charge −1": {"HSE06": -0.2, "r²SCAN": 0.37}}}, "reaction_energy_at_mid-gap_eV": {"exchanging atoms with F₂ molecules": {"HSE06": -5.07, "HISS": -5.46, "r²SCAN": -5.46}, "from HF, giving off 1/2 H₂": {"HSE06": -2.16, "HISS": -2.42, "r²SCAN": -2.64}}, "effect on the gap of GaN": {"bare, it has a deep level in the gap; with the passivant, it has the charge +1 across the gap, as a fixed charge or an ionised donor": ["HSE06", "HISS", "r²SCAN"]}, "lowest_held_charges_as_the_Fermi_level_rises_through_that_gap": {"bare": {"HSE06": ["+2", "0"], "HISS": ["+2", "0"], "TASK": ["+2", "0"], "r²SCAN": ["+2", "0"]}, "passivated": {"HSE06": ["+1"], "HISS": ["+1"], "r²SCAN": ["+1"]}}, "charge_transition_levels_eV": {"bare": {"+2/+1, which are never the lowest together in HSE06": {"HSE06": 2.27, "HISS": 2.66, "TASK": 1.9, "r²SCAN": 1.62}, "+2/0": {"HSE06": 2.05, "HISS": 2.47, "TASK": 1.64, "r²SCAN": 1.46}, "+1/0, which are never the lowest together in HSE06": {"HSE06": 1.82, "HISS": 2.29, "TASK": 1.38, "r²SCAN": 1.3}}, "passivated": "No deep level was found."}, "agreement_of_the_functionals": {"spread_of_the_binding_energy_at_mid-gap": "0.48 eV, or 8% of HSE06's binding energy", "all_give_the_reaction_with_the_elements_one_sign": true, "all_give_one_effect_on_the_gap": true}, "bare_at_mid-gap_in_HSE06": [{"charge": "+2", "net_spin_moment_mu_B": 0, "atoms": [{"atom": "Al214", "bonds_angstrom": {"O206": 1.761, "O177": 1.767, "O156": 1.781, "O161": 1.812}, "bond_angles_degrees": [89.7, 100.7, 103.4, 114.2, 121.6, 126.7], "iao_charge": 1.32, "iao_charge_in_the_clean_stack": 1.34}, {"atom": "Ga142", "bonds_angstrom": {"N129": 1.866, "N128": 1.869, "N124": 1.869}, "bond_angles_degrees": [115.3, 118.7, 119.7], "iao_charge": 0.95, "iao_charge_in_the_clean_stack": 0.93}, {"atom": "Al200", "bonds_angstrom": {"O278": 1.693, "O162": 1.742, "O161": 1.798, "O232": 1.841}, "bond_angles_degrees": [96.0, 96.1, 107.9, 111.3, 121.5, 126.3], "iao_charge": 1.34, "iao_charge_in_the_clean_stack": 1.29}, {"atom": "O161", "bonds_angstrom": {"Al200": 1.798, "Al214": 1.812, "Ga146": 2.047}, "bond_angles_degrees": [108.8, 118.2, 132.6], "iao_charge": -0.85, "iao_charge_in_the_clean_stack": -0.83}, {"atom": "Al211", "bonds_angstrom": {"O165": 1.712, "O164": 1.752, "O267": 1.776, "O232": 1.863}, "bond_angles_degrees": [94.4, 100.1, 103.4, 103.9, 112.9, 135.5], "iao_charge": 1.31, "iao_charge_in_the_clean_stack": 1.3}, {"atom": "O177", "bonds_angstrom": {"Al214": 1.767, "Al255": 1.867, "Al174": 2.076}, "bond_angles_degrees": [91.6, 131.1, 131.7], "iao_charge": -0.88, "iao_charge_in_the_clean_stack": -0.92}, {"atom": "Al228", "bonds_angstrom": {"O171": 1.747, "O158": 1.82, "O155": 1.898, "O162": 1.909, "O212": 2.102}, "iao_charge": 1.32, "iao_charge_in_the_clean_stack": 1.34}, {"atom": "O278", "bonds_angstrom": {"Al200": 1.693, "Al218": 1.712}, "bond_angles_degrees": [136.8], "iao_charge": -0.92, "iao_charge_in_the_clean_stack": -0.91}], "distances_across_the_defect_angstrom": {"Al214–Al200": 2.94, "Al214–Ga142": 3.56, "Ga142–Al200": 3.98}, "new_bonds_angstrom": {"O155–Al228": 1.9, "O161–Al214": 1.81, "Al174–O177": 2.08, "O181–Al209": 2.25, "O212–Al228": 2.1, "O217–Al276": 1.88}, "broken_bonds_angstrom": {"O161–Al211": 3.23, "O177–Al200": 2.98, "Al228–O278": 2.44}, "largest_move_of_a_host_atom_angstrom": {"within 5 Å": 1.15, "beyond": 0.44}, "included_correction_for_periodic_images_eV": 0.43}], "passivated_in_HSE06": [{"charge": "+1", "net_spin_moment_mu_B": 0, "atoms": [{"atom": "F286", "bonds_angstrom": {"Ga142": 2.002, "Al200": 2.032, "Al214": 2.112}, "bond_angles_degrees": [89.7, 125.9, 132.4], "iao_charge": -0.46}], "new_bonds_angstrom": {"Ga142–F286": 2.0, "O155–Al213": 2.11, "Al200–F286": 2.03, "Al214–O238": 1.96, "Al214–F286": 2.11}, "largest_move_of_a_host_atom_angstrom": {"within 5 Å": 0.43, "beyond": 0.27}, "included_correction_for_periodic_images_eV": 0.11, "near_atoms_angstrom": {"F286": [0.0, 0.0, 0.0], "Ga142": [-0.4, 0.17, -1.95], "Al200": [1.51, 0.93, 0.99], "Al214": [0.2, -1.67, 1.27], "O177": [1.25, -0.57, 2.15], "O206": [-1.42, -1.16, 1.88], "O161": [2.72, -0.03, -0.05], "O156": [1.03, -2.57, -0.04], "N128": [0.92, -1.08, -2.48], "O162": [1.43, 2.48, 0.0], "O278": [0.39, 1.94, 2.11], "N129": [-0.01, 1.96, -2.4], "N124": [-2.18, -0.38, -2.34], "Ga146": [2.66, -0.54, -1.82], "Al276": [-3.02, -1.04, 1.06], "Ga141": [0.52, -2.85, -1.84], "Ga147": [1.77, 2.5, -1.81]}}], "charges_tried_and_not_held_with_the_passivant": {"r²SCAN": {"0": "an electron lay in the stack's own empty states, wholly or in part"}}, "run_times": ["r²SCAN relaxation in our DFT code, 37 runs (284 to 286 atoms): 83 to 524 s each on 16 vCPUs (AMD EPYC, Intel Xeon, Intel Xeon 6975P-C).", "search of the defect's forms with the learned potential PET-MAD, 6 runs (284 to 286 atoms): 178 to 635 s each on 16 vCPUs (AMD EPYC, Intel Xeon).", "r²SCAN single point with a search for lower states in our DFT code, 7 runs (284 to 286 atoms): 141 to 814 s each on 16 vCPUs (AMD EPYC, Intel Xeon, Intel Xeon 6975P-C).", "r²SCAN rough single points on the proposed forms in our DFT code, 12 runs (284 to 286 atoms): 108 to 484 s each on 16 vCPUs (AMD EPYC, Intel Xeon).", "relaxations with a learned potential, and not DFT, 10 runs (284 to 286 atoms): 9 to 20 s each on one shared H100.", "HSE06 relaxation in our DFT code, 5 runs (284 to 286 atoms): 342 to 470 s each on 16 vCPUs (AMD EPYC, Intel Xeon).", "HSE06 single point with a search for lower states in our DFT code, 2 runs (285 atoms): 611 to 975 s each on 32 vCPUs (AMD EPYC).", "HSE06 relaxation in our DFT code (284 atoms): 894 s on 32 vCPUs (Intel Xeon).", "HSE06 single point with a search for lower states in our DFT code, 3 runs (284 atoms): 35 to 58 s each on one H200.", "HISS single point with a search for lower states in our DFT code, 3 runs (284 atoms): 52 to 85 s each on one H200.", "HISS single point with a search for lower states in our DFT code (285 atoms): 607 s on 32 vCPUs (AMD EPYC).", "TASK single point with a search for lower states in our DFT code, 4 runs (284 to 285 atoms): 130 to 460 s each on 16 vCPUs (AMD EPYC, Intel Xeon).", "HISS single point with a search for lower states in our DFT code (285 atoms): 55 s on one H100.", "r²SCAN relaxation in our DFT code (285 atoms): 12 s on one H100.", "HSE06 single point with a search for lower states in our DFT code (286 atoms): 40 s on one H100."]}